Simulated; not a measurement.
{"formula": "Zr2NiIr2CuAl2", "space_group": "P-4m2", "property": "orbital make-up of the electronic states", "method": {"name": "r²SCAN, with Löwdin's projections of the states", "program": "our DFT code", "known_error": "In our tests on 61 crystals, our DFT code and VASP agreed within 0.05 eV on a centre and 1 point on a share nine times in ten, but another choice of orbitals often changes a share by 10 to 60% of itself, and typically moves a centre by 0.1 eV, or by 0.3 for an early metal's d and 0.7 for a metal's p."}, "notes": ["Our DFT code projects the states on free atoms' orbitals, made orthogonal by Löwdin's method, and our own script averages over energy, so counts and shares are approximate.", "A shell's centre is the mean energy of the middle 80% of its filled states, over all its element's atoms, and its marks are the means around their 10% and 90% points. Its count includes its share of the bonds, so a formally empty shell has one too.", "Energies are from the Fermi level, and states are counted down to −12 eV, or −17 for Zr 4d and Al 3p. A shell may have gaps between its marks, so its centre is a mean and needn't be a level. Weight in a distant band can pull a mark far out, and the centre too.", "Densities of states are of both spins, and are converged to about 5%, except beside narrow peaks and in dips. Those at the Fermi level are averaged over about 0.1 eV, so beside a steep edge they take in its tail.", "The rest of the states lies in shells that aren't named, such as most elements' outer s, or in no orbital, as between the atoms. Most metals' empty p shells aren't projected on, so their neighbours' counts and shares take in part of that weight.", "These states are calculated without spin–orbit coupling, which would split Ir 5d."], "caution": "The crystal's structure or ground state is in some doubt; see the notes after the results.", "structure": {"cell": {"a": 4.426, "c": 6.272}, "sites": [["Zr", "2g", 0, 0.5, 0.2487], ["Ni", "1a", 0, 0, 0], ["Ir", "1b", 0.5, 0.5, 0], ["Ir", "1d", 0, 0, 0.5], ["Cu", "1c", 0.5, 0.5, 0.5], ["Al", "2g", 0, 0.5, 0.7509]], "relaxed_in": "r²SCAN", "starting_structure": "a calculated one from the Open Quantum Materials Database"}, "values": {"filled_shells": {"Zr 4d": {"electrons_per_atom": 3.1, "centre_eV": -3.14, "lower_mark_eV": -5.8, "upper_mark_eV": -0.6}, "Ni 3d": {"electrons_per_atom": 8.8, "centre_eV": -2.49, "lower_mark_eV": -3.9, "upper_mark_eV": -1.2}, "Ir 5d": {"electrons_per_atom": 8.0, "centre_eV": -3.27, "lower_mark_eV": -5.0, "upper_mark_eV": -1.6}, "Cu 3d": {"electrons_per_atom": 9.7, "centre_eV": -3.45, "lower_mark_eV": -4.4, "upper_mark_eV": -2.3}, "Al 3p": {"electrons_per_atom": 2.5, "centre_eV": -3.62, "lower_mark_eV": -6.1, "upper_mark_eV": -0.7}}, "states_at_the_fermi_level_per_eV_per_atom": 0.33, "mean_states_per_eV_per_atom_in_ranges_from_the_fermi_level": {"−1.5 to 0 eV": 0.49, "−0.3 to 0 eV": 0.42, "0 to 0.3 eV": 0.41, "0 to 1.5 eV": 0.35}, "shares_at_the_fermi_level_percent": {"Zr 4d": 37, "Ir 5d": 19, "Al 3p": 18, "Cu 3d": 8, "Ni 3d": 7, "the rest": 10}, "states_at_the_fermi_level_per_eV_per_atom_of_its_element": {"Zr 4d": 0.49, "Ni 3d": 0.17, "Ir 5d": 0.25, "Cu 3d": 0.22, "Al 3p": 0.24}}, "ground_state": {"method": "r²SCAN", "program": "our DFT code", "energy_above_hull_meV_per_atom": 48, "magnetic_order": "antiferromagnetic"}, "notes_on_the_results": {"notes": ["Within 1.5 eV of the Fermi level the density of states, per eV and atom and averaged over about 0.1 eV, is highest (0.70) at +0.35 eV. It stays above half of that from +0.08 to +0.68 eV. Within 1.5 eV of the Fermi level it is lowest (0.12) at +0.90 eV.", "The remaining notes are on the crystal's structure and ground state.", "Only some starts reach its moments, and DFT often gives such a metal moments that the real one lacks, so this one's may not be real."]}, "run_times": {"this_property": ["Our DFT code, r²SCAN single point with density of states (16 atoms, 200 k-points, 1,215-point k-mesh for the density of states, spin-polarised): 1.9 min on 16 vCPUs (AMD EPYC)."]}}